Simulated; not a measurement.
{"formula": "C15H19AgBrN3O", "space_group": "P-1", "property": "effective masses", "method": {"name": "r²SCAN+rVV10 without spin–orbit coupling or phonons, as the bare bands' conductivity masses, averaged over each edge's carriers at 300 K", "program": "The DFT code and BoltzTraP2 26.3.1"}, "notes": ["A carrier's mass is the harmonic mean over directions.", "The distance to the next band is the least at one k-point, among the states within 0.1 eV of the edge.", "A density-of-states mass gives the effective density of states at 300 K, and can lie under the conductivity mass where a band isn't parabolic.", "Values are capped at 50 mₑ. A heavier mass is only rough, and the interpolation's noise can make it far too light.", "Coordinates of k are in the reciprocal axes of the conventional cell.", "The remaining notes are on the crystal's structure and ground state.", "r²SCAN+rVV10 puts Cu's and Ag's filled d levels too high, so such a compound's gap is typically 0.6 to 1.1 eV too narrow, and can close."], "caution": "Some of these results are doubtful; see the notes after them.", "values": {"electron_mass_mₑ": 6.6, "electron_masses_by_direction_mₑ": {"at 2° from a": 2.7, "at 3° from the normal to the ab plane": 15, "at 3° from b": "over 50"}, "electron_density_of_states_mass_mₑ": 5.2, "effective_density_of_conduction_states_at_300_K_per_cm3": 3e+20, "conduction_bottom_at": "zone-boundary point k = (0.5, 0, 0)", "distance_to_the_next_conduction_band_eV": 0.02, "hole_mass_mₑ": 7.8, "hole_masses_by_direction_mₑ": {"normal to the bc plane": 2.9, "along b": 28, "normal to the ab plane": "over 50"}, "hole_density_of_states_mass_mₑ": 5.8, "effective_density_of_valence_states_at_300_K_per_cm3": 3.5e+20, "valence_top_at": "zone-boundary point k = (0, 0, 0.5)", "distance_to_the_next_valence_band_eV": 0.59}, "structure": {"cell": {"a": 5.325, "b": 11.153, "c": 13.295, "alpha": 77.53, "beta": 88.83, "gamma": 86.91}, "sites": [["Ag", "2i", 0.1816, 0.3721, 0.4468], ["C", "2i", 0.0851, 0.7808, 0.8937], ["C", "2i", 0.1156, 0.6537, 0.9269], ["C", "2i", 0.2367, 0.8976, 0.1409], ["C", "2i", 0.2541, 0.8439, 0.8234], ["C", "2i", 0.2893, 0.9259, 0.5636], ["C", "2i", 0.2862, 0.665, 0.1914], ["C", "2i", 0.3187, 0.5903, 0.8914], ["C", "2i", 0.3275, 0.7528, 0.3768], ["C", "2i", 0.36, 0.2112, 0.8931], ["C", "2i", 0.3845, 0.1547, 0.3015], ["C", "2i", 0.4176, 0.7856, 0.1814], ["C", "2i", 0.4542, 0.7801, 0.7854], ["C", "2i", 0.4575, 0.2297, 0.4629], ["C", "2i", 0.4874, 0.6534, 0.8207], ["C", "2i", 0.4988, 0.8035, 0.286], ["O", "2i", 0.3188, 0.1399, 0.7028], ["N", "2i", 0.2082, 0.9011, 0.4789], ["N", "2i", 0.366, 0.8049, 0.4648], ["N", "2i", 0.4913, 0.8497, 0.6004], ["H", "2i", -0.0194, 0.605, 0.9805], ["H", "2i", 0.0724, 0.1698, 0.078], ["H", "2i", 0.0731, 0.9006, 0.1913], ["H", "2i", 0.1147, 0.6607, 0.2379], ["H", "2i", 0.1295, 0.7695, 0.3559], ["H", "2i", 0.1708, 0.8917, 0.0649], ["H", "2i", 0.2114, 0.999, 0.5982], ["H", "2i", 0.2023, 0.2034, 0.3049], ["H", "2i", 0.2195, 0.285, 0.8644], ["H", "2i", 0.2294, 0.9428, 0.7964], ["H", "2i", 0.2366, 0.6538, 0.1148], ["H", "2i", 0.27, 0.1237, 0.9053], ["H", "2i", 0.3356, 0.9827, 0.1326], ["H", "2i", 0.345, 0.4914, 0.9173], ["H", "2i", 0.3549, 0.0603, 0.2962], ["H", "2i", 0.3646, 0.6531, 0.3985], ["H", "2i", 0.3568, 0.3958, 0.2091], ["H", "2i", 0.4125, 0.5875, 0.2266], ["H", "2i", 0.4288, 0.2232, 0.9671], ["Br", "2i", 0.2019, 0.4952, 0.622]], "relaxed_in": "r²SCAN+rVV10", "starting_structure": "a measured one from the Crystallography Open Database"}, "ground_state": {"method": "r²SCAN+rVV10", "program": "dft", "energy_above_hull_meV_per_atom": 200, "magnetic_order": "none"}, "notes_on_the_results": {"notes": ["Electrons, whose edge lies at the zone-boundary point k = (0.5, 0, 0): 2.72 mₑ at 2° from a, 14.6 at 3° from the normal to the ab plane and 59 at 3° from b, with a harmonic mean of 6.63. Their density-of-states mass, with all bands and valleys, is 5.20 mₑ. At the edge's own wavevector, the next band lies 0.10 eV higher. Among the states within 0.1 eV of the edge, that vertical distance falls to about 0.02 eV.", "Holes, whose edge lies at the zone-boundary point k = (0, 0, 0.5): 2.88 mₑ normal to the bc plane, 28.2 along b and 9500 normal to the ab plane, with a harmonic mean of 7.83. Their density-of-states mass, with all bands and valleys, is 5.83 mₑ. At the edge's own wavevector, the next band lies 0.64 eV lower. Among the states within 0.1 eV of the edge, that vertical distance falls to about 0.59 eV.", "HSE06 puts the conduction bottom at zone-boundary point k = (0, 0, 0.5), so the electrons' masses may differ from these.", "With spin–orbit coupling the valence top is at Γ, so the holes' masses may differ from these."], "on_the_method": {"known_error": "We have no test on crystals of molecules or on bands as narrow as its electrons' and holes', whose masses depend strongly on the functional, and whose real carriers often hop as small polarons."}}, "run_times": {"this_property": ["r²SCAN+rVV10 single point with band energies, 4 runs (80 atoms, 16 k-points): from 34 s (bands at 42 k-points) to 2.2 min (bands at 320 k-points) on 16 vCPUs, summing to 5.9 min.", "BoltzTraP2, band interpolation and Boltzmann transport (80 atoms, 5 bands, 296 irreducible k-points): 4 s on 4 vCPUs (AMD EPYC).", "Together these used 94 vCPU-minutes."]}}